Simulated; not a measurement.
{"formula": "Ca3BiP", "space_group": "P4/mbm", "property": "electric field gradients and quadrupole couplings", "method": {"name": "r²SCAN+rVV10", "program": "dft", "known_error": "In our tests on 74 crystals, 83 quadrupole couplings of various elements lay typically 10% from the measured ones, and within 25% four times in five, though small ones can be far off."}, "notes": ["The gradients are for atoms at rest. Vzz is the tensor's principal value of largest size. A coupling is the size of eQVzz/h, for the isotope's tabulated quadrupole moment Q (Stone, IAEA, INDC(NDS)-0833, 2021, and for Bi arXiv:2503.19488). A site's number counts its element's sites in the structure's order. The gradients are calculated with harder PAW data than usual, which can change the gradients at elements other than Bi by about a tenth.", "Spin–orbit coupling is left out, which can move the gradients at and beside Bi. In our tests it moved some heavy elements' by next to nothing, and Bi's in Bi₂Se₃ by over half.", "The remaining notes are on the crystal's structure and ground state.", "The ground state's two gaps alone don't show whether spin–orbit coupling has inverted the bands.", "Without spin–orbit coupling, the gap in r²SCAN+rVV10 of a compound of Pb, Bi or Po can be far wider than the real one, as it is in PbTe and Bi₂Te₃.", "With spin–orbit coupling a gap in r²SCAN+rVV10 is usually too narrow, unless the bands are inverted, so it needn't be nearer the real one than the gap without."], "caution": "The crystal's structure or ground state is in some doubt; see the notes after the results.", "values": {"sites": {"Ca1": {"Vzz_1e21_V_per_m2": -7.57, "asymmetry": 0.0, "isotope": "43Ca", "quadrupole_coupling_size_MHz": 7.46, "highest_NQR_line_MHz": 1.6}, "Ca2": {"Vzz_1e21_V_per_m2": -5.64, "asymmetry": 0.18, "isotope": "43Ca", "quadrupole_coupling_size_MHz": 5.56, "highest_NQR_line_MHz": 1.19}, "Bi": {"Vzz_1e21_V_per_m2": 21.8, "asymmetry": 0.08, "Vzz_axis": "at right angles to c", "isotope": "209Bi", "quadrupole_coupling_size_MHz": 223, "highest_NQR_line_MHz": 37.1}, "P": {"Vzz_1e21_V_per_m2": -0.56, "asymmetry": 0.0}}}, "structure": {"cell": {"a": 7.518, "c": 5.466}, "sites": [["Ca", "2a", 0, 0, 0], ["Ca", "4h", 0.1793, 0.6793, 0.5], ["Bi", "2d", 0, 0.5, 0], ["P", "2b", 0, 0, 0.5]], "relaxed_in": "r²SCAN+rVV10", "starting_structure": "a calculated one from the Alexandria database"}, "ground_state": {"method": "r²SCAN+rVV10", "program": "dft", "energy_above_hull_meV_per_atom": 25, "magnetic_order": "none"}, "notes_on_the_results": {"notes": ["Among the atoms of Bi, Vzz lies along 2 different directions.", "By Löwdin's projections, Bi's p orbital along the axis of Vzz holds 1.38 electrons, and the two across it 1.43 each on average. These counts move charge from anions to cations, so they compare only between sites with like neighbours, and to about 0.03 electron. In our tests an imbalance of under 0.2 electron followed the gradient poorly.", "The remaining notes are on the crystal's structure and ground state.", "The crystal lies 25 meV per atom above another structure of this formula, one from OQMD in space group Pnma."]}, "run_times": {"this_property": ["r²SCAN+rVV10 single point with electric field gradients (10 atoms, 175 k-points, 800 eV cutoff): 40 s on 4 vCPUs (AMD EPYC).", "r²SCAN+rVV10 single point (10 atoms, 175 k-points): 22 s on 4 vCPUs (AMD EPYC).", "Together these used 4.1 vCPU-minutes."]}}